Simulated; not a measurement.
{"formula": "Hf2As2TeS", "space_group": "Imm2", "property": "electric field gradients and quadrupole couplings", "method": {"name": "r²SCAN", "program": "dft", "known_error": "In our tests on 74 crystals, 83 quadrupole couplings of various elements lay typically 10% from the measured ones, and within 25% four times in five, though small ones can be far off."}, "notes": ["The gradients are for atoms at rest. Vzz is the tensor's principal value of largest size. A coupling is the size of eQVzz/h, for the isotope's tabulated quadrupole moment Q (Stone, IAEA, INDC(NDS)-0833, 2021). A site's number counts its element's sites in the structure's order.", "Spin–orbit coupling is left out, which can move the gradients at and beside Hf and Te. In our tests it moved some heavy elements' by next to nothing, and Bi's in Bi₂Se₃ by over half."], "caution": "Some of these results are doubtful; see the notes after them.", "structure": {"cell": {"a": 3.655, "b": 5.295, "c": 12.919}, "sites": [["Hf", "2a", 0, 0, 0], ["Hf", "2a", 0, 0, 0.255], ["As", "4d", 0, 0.239, 0.6241], ["Te", "2b", 0, 0.5, 0.3322], ["S", "2b", 0, 0.5, 0.907]], "relaxed_in": "r²SCAN", "starting_structure": "a calculated one from the Open Quantum Materials Database"}, "values": {"sites": {"Hf1": {"Vzz_1e21_V_per_m2": 17.8, "asymmetry": 0.66, "isotope": "177Hf", "quadrupole_coupling_size_MHz": 1451, "highest_NQR_line_MHz": 297}, "Hf2": {"Vzz_1e21_V_per_m2": 6.69, "asymmetry": 0.48, "isotope": "177Hf", "quadrupole_coupling_size_MHz": 545, "highest_NQR_line_MHz": 114}, "As": {"Vzz_1e21_V_per_m2": 22.9, "asymmetry": 0.33, "Vzz_axis": "along b (towards a neighbouring As)", "isotope": "75As", "quadrupole_coupling_size_MHz": 172, "highest_NQR_line_MHz": 87.7}, "Te": {"Vzz_1e21_V_per_m2": 11.1, "asymmetry": 0.71}, "S": {"Vzz_1e21_V_per_m2": -1.47, "asymmetry": 0.07, "isotope": "33S", "quadrupole_coupling_size_MHz": 2.46, "highest_NQR_line_MHz": 1.23}}}, "ground_state": {"method": "r²SCAN", "program": "dft", "energy_above_hull_meV_per_atom": 99, "magnetic_order": "none"}, "notes_on_the_results": {"notes": ["By Löwdin's projections, As's p orbital along the axis of Vzz holds 0.97 electrons, and the two across it 1.31 each on average. These counts move charge from anions to cations, so they compare only between sites with like neighbours, and to about 0.03 electron. In our tests such counts followed large changes of a gradient, but not always those of about 10%.", "At Hf1, Hf2, Te and S, a coarser mesh of k-points may change the gradient by up to a quarter, or by 0.04 × 10²¹ V/m² where it is small.", "The remaining notes are on the crystal's structure and ground state.", "The ground state's bands, in r²SCAN, touch or overlap only slightly, and that functional can close a real gap."]}, "run_times": {"this_property": ["r²SCAN single point with electric field gradients, 2 runs (6 atoms): 21 s (1,600 k-points) and 41 s (3,888 k-points) on 16 vCPUs (AMD EPYC).", "r²SCAN single point (6 atoms, 768 k-points): 62 s on 4 vCPUs (Intel Xeon).", "Together these used 21 vCPU-minutes."]}}